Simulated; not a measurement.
{"formula": "La2AgZn4Ge3", "space_group": "P-4m2", "property": "Bader charges", "method": {"name": "r²SCAN, with Bader's analysis of the density", "program": "our DFT code", "known_error": "In our tests on over 100 crystals, our DFT code's and VASP's mean charges of an element differed by 0.01 e in the median, and by about 0.3 e at most, in perchlorates, where our DFT code's match a calculation with all the electrons."}, "notes": ["Sites are numbered by element in the order of the structure's list, and are given only where an element's atoms differ by 0.05 e or more.", "A Bader charge is not an oxidation state: in a salt it's usually smaller, and in an alloy it also counts how the atoms share the space.", "Our own script averages the atoms' charges, and gives any maximum of the density on a bond between two like atoms of a non-metal or metalloid to those atoms.", "Electrons between the atoms, as in an electride, count as an atom's unless the density has a maximum there."], "structure": {"cell": {"a": 4.321, "c": 10.58}, "sites": [["La", "2g", 0, 0.5, 0.2521], ["Ag", "1a", 0, 0, 0], ["Zn", "1c", 0.5, 0.5, 0.5], ["Zn", "1d", 0, 0, 0.5], ["Zn", "2g", 0, 0.5, 0.8685], ["Ge", "1b", 0.5, 0.5, 0], ["Ge", "2g", 0, 0.5, 0.6354]], "relaxed_in": "r²SCAN", "starting_structure": "a calculated one from the Alexandria database"}, "values": {"mean_charges_e": {"La": 1.5, "Ag": -0.6, "Zn": 0.03, "Ge": -0.85}, "charges_of_unlike_sites_e": {"Zn1": 0.12, "Zn2": 0.11, "Zn3": -0.05, "Ge1": -0.6, "Ge2": -0.97}, "mean_basin_volumes_Å3": {"La": 22.8, "Ag": 21.1, "Zn": 15.7, "Ge": 22.7}}, "ground_state": {"method": "r²SCAN", "program": "our DFT code", "energy_above_hull_meV_per_atom": 26, "magnetic_order": "none"}, "run_times": {"this_property": ["Our DFT code, r²SCAN single point with Bader charges (10 atoms, 432 k-points): 44 s on 4 vCPUs (AMD EPYC)."]}}